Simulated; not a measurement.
{"formula": "V2(PO4)3", "space_group": "P2_1/c", "property": "surface energy and band edges", "of": {"face": "(0 1 0)", "terminations": ["half a plane of O, with O at 0.41 Å, O at 0.60 Å, O at 0.71 Å, half a plane of P at 1.02 Å, O at 1.82 Å, half a plane of O at 1.96 Å and P2O at 2.15 Å beneath it as cut", "half a plane of O, with O at 0.41 Å, O at 0.60 Å, O at 0.71 Å, half a plane of P at 1.02 Å, O at 1.82 Å, half a plane of O at 1.96 Å and P2O at 2.15 Å beneath it as cut"]}, "method": {"name": "r²SCAN+U (U = 1 eV on V) on a slab", "program": "dft"}, "notes": ["The cut isn't flat, but goes round some atoms.", "The cut breaks 8.3 V–O (1.85 to 1.96 Å) bonds per nm², for the two new faces together.", "The slab's two sides end in the same planes, but their atoms may lie differently, so its energy and stress are their means, and any pair of numbers has one for each.", "In the slab, the orbitals that have a U started from the crystal's own filling. The free atoms were slightly shaken. The outer ions' other fillings weren't searched, and one may lie lower.", "The slab is bare and stoichiometric. A learned potential (PET-OMat) chose its cut and starting positions, from which r²SCAN+U relaxed it.", "The remaining notes are on the crystal's structure and ground state.", "r²SCAN+U can choose the wrong magnetic order, or give one to a crystal that really has none.", "A U can give moments to a compound with one d electron that really has none, as it does the metal SrVO₃, and VO₂, whose ions really pair."], "caution": "Some of these results are doubtful; see the notes after them.", "values": {"mean_surface_energy_J_per_m2": null, "ionisation_energy_eV": null, "electron_affinity_eV": null}, "structure": {"cell": {"a": 8.287, "b": 8.469, "c": 14.202, "beta": 125}, "sites": [["V", "4e", 0.1286, 0.0311, 0.379], ["V", "4e", 0.3704, 0.0296, 0.1162], ["P", "4e", 0.0298, 0.6174, 0.6414], ["P", "4e", 0.2501, 0.1189, 0.6438], ["P", "4e", 0.4618, 0.7486, 0.9926], ["O", "4e", 0.0198, 0.7151, 0.1804], ["O", "4e", 0.0977, 0.5059, 0.7447], ["O", "4e", 0.0959, 0.0824, 0.6691], ["O", "4e", 0.1768, 0.0684, 0.9552], ["O", "4e", 0.1611, 0.0757, 0.5188], ["O", "4e", 0.1786, 0.61, 0.6123], ["O", "4e", 0.2714, 0.6546, 0.9428], ["O", "4e", 0.2846, 0.2014, 0.1592], ["O", "4e", 0.361, 0.1377, 0.4339], ["O", "4e", 0.4364, 0.0252, 0.7237], ["O", "4e", 0.4728, 0.6307, 0.5764], ["O", "4e", 0.4598, 0.6796, 0.394]], "relaxed_in": "r²SCAN+U (U = 1 eV on V)", "starting_structure": "a calculated one from the Materials Project", "slab": {"atoms": 136, "thickness_A": 16.9, "surface_cell": {"a": 8.29, "b": 11.64, "gamma": 90.7}}}, "ground_state": {"method": "r²SCAN+U", "program": "dft", "energy_above_hull_meV_per_atom": 27, "magnetic_order": "ferromagnetic", "kind_of_order_is_decided_in_this_method": false}, "notes_on_the_results": {"notes": ["The slab, or the cell that it's set against, may not have kept the crystal's state of spins and orbitals, since the slab has under a quarter of that cell's gap. So its figures are unreliable, and none is given as a value.", "The remaining notes are on the crystal's structure and ground state.", "The magnetic order is undecided, since the lowest states are too close to rank with confidence.", "The gap depends on the order: in r²SCAN+U and on the same k-points, another state, with opposed spins and no net moment, has a gap that is 0.10 eV wider."], "on_the_method": {"known_error": "None applies, since it gives no value."}}, "run_times": {"this_property": ["The learned potential PET-OMat, first guess at the structure, which DFT may not use (68 atoms): 27 s on 4 vCPUs (AMD EPYC).", "The learned potential PET-OMat, screening and relaxations of candidate slabs, 6 runs: from 12 s (at most 96 atoms) to 33 min (at most 200 atoms, 8 faces) on 16 vCPUs, summing to 56 min.", "r²SCAN+U relaxation in a fixed cell, 8 runs (spin-polarised): from 3.2 min (68 atoms, 9 k-points, cell with vacuum, 7 steps) to 31 min (136 atoms, 6 k-points, cell with vacuum, 19 steps) on 16 vCPUs (AMD EPYC), summing to 94 min.", "r²SCAN+U single point, 8 runs (spin-polarised): from 48 s (68 atoms, 60 k-points) to 5.6 min (136 atoms, 12 k-points, cell with vacuum) on 16 vCPUs (AMD EPYC), summing to 22 min.", "r²SCAN+U single point with band energies, 3 runs (spin-polarised): from 25 s (68 atoms, 8 k-points, bands at 1 k-point) to 8.8 min (136 atoms, 16 k-points, bands at 20 k-points, cell with vacuum) on 16 vCPUs (AMD EPYC), summing to 10 min.", "HSE06 single point with band energies (68 atoms, 8 k-points, bands at 1 k-point, spin-polarised): 95 s on 32 vCPUs (AMD EPYC).", "Together these used 49 vCPU-hours.", "These runs were for 4 cuts of its faces together."]}}